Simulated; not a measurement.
{"series": "Ions by the loss of SiMe3 from Mg(SiMe3)X, in the gas", "what_changes": "the ligand X", "about": "These values are gathered from the members' own records, and the series may have further members that aren't given here. A pair of members is compared in the methods that have both. The methods disagree on it if two put it in opposite orders, each by more than any stated margin, and it's otherwise too close to tell if one is within that margin. Signs are counted likewise. A percentage is null where the mean size is within the margin. Agreement between methods doesn't show that they're right.", "quantities": [{"quantity": "the threshold at 0 K of dissociative attachment, with the electron on what is lost, in eV", "methods_and_checks": ["A threshold is the least energy that an electron has to bring for the parts at rest, with no barrier or resonance calculated, and a negative one means that the step gives out energy. Single points in PySCF, in a triple-zeta basis with diffuse functions (quadruple zeta for CCSD(T)), on ωB97X-D3(BJ) structures, with a shared spin–orbit shift and, unless the value is vertical, zero-point energy. A member may never have been made. Each ion has the lowest form that any start reached. Other isomers weren't searched for, and may lie lower. Thresholds of attachment aren't checked against measurements."], "members": [{"member": "e⁻ + MgCp(SiMe3) → MgCp + SiMe3⁻ (X = Cp)", "ωB97M-V": 1.67, "PBE0-D3(BJ)": 1.64, "r²SCAN-D4": 1.54, "B2GP-PLYP-D3(BJ)": 1.67}, {"member": "e⁻ + Mg(SiMe3)2 → Mg(SiMe3) + SiMe3⁻ (X = SiMe3, trimethylsilyl)", "ωB97M-V": 1.45, "PBE0-D3(BJ)": 1.45, "r²SCAN-D4": 1.37, "B2GP-PLYP-D3(BJ)": 1.47}, {"member": "e⁻ + Mg(SiMe3)Cl → MgCl + SiMe3⁻ (X = Cl)", "ωB97M-V": 1.61, "PBE0-D3(BJ)": 1.6, "r²SCAN-D4": 1.5, "B2GP-PLYP-D3(BJ)": 1.6, "CCSD(T)": 1.57}], "agreement": {"margin": 0.05, "all methods": {"on_each_member's_sign": {"agree": 3, "disagree": 0}, "on_each_pair's_order": {"agree": 2, "disagree": 0, "too_close_to_tell": 1}}, "PBE0-D3(BJ) against ωB97M-V": {"on_each_member's_sign": {"agree": 3, "disagree": 0}, "on_each_pair's_order": {"agree": 2, "disagree": 0, "too_close_to_tell": 1}, "mean_difference": -0.0133, "mean_absolute_difference_as_percent_of_the_mean_size": 0.8, "mean_absolute_difference_in_changes_between_members_as_percent_of_their_mean_size": 13.6}, "r²SCAN-D4 against ωB97M-V": {"on_each_member's_sign": {"agree": 3, "disagree": 0}, "on_each_pair's_order": {"agree": 2, "disagree": 0, "too_close_to_tell": 1}, "mean_difference": -0.107, "mean_absolute_difference_as_percent_of_the_mean_size": 6.8, "mean_absolute_difference_in_changes_between_members_as_percent_of_their_mean_size": 22.7}, "B2GP-PLYP-D3(BJ) against ωB97M-V": {"on_each_member's_sign": {"agree": 3, "disagree": 0}, "on_each_pair's_order": {"agree": 3, "disagree": 0}, "mean_difference": 0.00333, "mean_absolute_difference_as_percent_of_the_mean_size": 0.6, "mean_absolute_difference_in_changes_between_members_as_percent_of_their_mean_size": 13.6}}}, {"quantity": "the threshold at 0 K of dissociative ionisation, in eV", "methods_and_checks": ["A threshold is the least energy that an electron has to bring for the parts at rest, with no barrier or resonance calculated, and a negative one means that the step gives out energy. Single points in PySCF, in a triple-zeta basis with diffuse functions (quadruple zeta for CCSD(T)), on ωB97X-D3(BJ) structures, with a shared spin–orbit shift and, unless the value is vertical, zero-point energy. A member may never have been made. Each ion has the lowest form that any start reached. Other isomers weren't searched for, and may lie lower. The check that follows covers only the members that are marked as within it. On 16 measured thresholds of dissociative ionisation (of halomethanes, three hydrides and three carbonyls), ωB97M-V is off by a mean of 0.25 eV (2.1%), which passes the limit of 3% that was set beforehand, as do its trends."], "members": [{"member": "e⁻ + MgCp(SiMe3) → MgCp⁺ + SiMe3 + 2 e⁻ (X = Cp)", "ωB97M-V": 9.03, "PBE0-D3(BJ)": 8.98, "r²SCAN-D4": 8.84, "B2GP-PLYP-D3(BJ)": 9.02}, {"member": "e⁻ + Mg(SiMe3)2 → Mg(SiMe3)⁺ + SiMe3 + 2 e⁻ (X = SiMe3, trimethylsilyl)", "ωB97M-V": 8.0, "PBE0-D3(BJ)": 7.96, "r²SCAN-D4": 7.92, "B2GP-PLYP-D3(BJ)": 7.96}, {"member": "e⁻ + Mg(SiMe3)Cl → MgCl⁺ + SiMe3 + 2 e⁻ (X = Cl)", "ωB97M-V": 10.16, "PBE0-D3(BJ)": 10.14, "r²SCAN-D4": 9.97, "B2GP-PLYP-D3(BJ)": 10.14, "CCSD(T)": 10.18}], "agreement": {"margin": 0.05, "all methods": {"on_each_member's_sign": {"agree": 3, "disagree": 0}, "on_each_pair's_order": {"agree": 3, "disagree": 0}}, "PBE0-D3(BJ) against ωB97M-V": {"on_each_member's_sign": {"agree": 3, "disagree": 0}, "on_each_pair's_order": {"agree": 3, "disagree": 0}, "mean_difference": -0.0367, "mean_absolute_difference_as_percent_of_the_mean_size": 0.4, "mean_absolute_difference_in_changes_between_members_as_percent_of_their_mean_size": 1.4}, "r²SCAN-D4 against ωB97M-V": {"on_each_member's_sign": {"agree": 3, "disagree": 0}, "on_each_pair's_order": {"agree": 3, "disagree": 0}, "mean_difference": -0.153, "mean_absolute_difference_as_percent_of_the_mean_size": 1.7, "mean_absolute_difference_in_changes_between_members_as_percent_of_their_mean_size": 5.1}, "B2GP-PLYP-D3(BJ) against ωB97M-V": {"on_each_member's_sign": {"agree": 3, "disagree": 0}, "on_each_pair's_order": {"agree": 3, "disagree": 0}, "mean_difference": -0.0233, "mean_absolute_difference_as_percent_of_the_mean_size": 0.3, "mean_absolute_difference_in_changes_between_members_as_percent_of_their_mean_size": 1.4}}}, {"quantity": "the threshold at 0 K of dissociative attachment, with the electron on what remains, in eV", "methods_and_checks": ["A threshold is the least energy that an electron has to bring for the parts at rest, with no barrier or resonance calculated, and a negative one means that the step gives out energy. Single points in PySCF, in a triple-zeta basis with diffuse functions (quadruple zeta for CCSD(T)), on ωB97X-D3(BJ) structures, with a shared spin–orbit shift and, unless the value is vertical, zero-point energy. A member may never have been made. Each ion has the lowest form that any start reached. Other isomers weren't searched for, and may lie lower. Thresholds of attachment aren't checked against measurements."], "members": [{"member": "e⁻ + MgCp(SiMe3) → MgCp⁻ + SiMe3 (X = Cp)", "ωB97M-V": 1.55, "PBE0-D3(BJ)": 1.45, "r²SCAN-D4": 1.48, "B2GP-PLYP-D3(BJ)": 1.51}, {"member": "e⁻ + Mg(SiMe3)2 → Mg(SiMe3)⁻ + SiMe3 (X = SiMe3, trimethylsilyl)", "ωB97M-V": 1.41, "PBE0-D3(BJ)": 1.3, "r²SCAN-D4": 1.25, "B2GP-PLYP-D3(BJ)": 1.39}, {"member": "e⁻ + Mg(SiMe3)Cl → MgCl⁻ + SiMe3 (X = Cl)", "ωB97M-V": 0.91, "PBE0-D3(BJ)": 0.81, "r²SCAN-D4": 0.79, "B2GP-PLYP-D3(BJ)": 0.9, "CCSD(T)": 0.9}], "agreement": {"margin": 0.05, "all methods": {"on_each_member's_sign": {"agree": 3, "disagree": 0}, "on_each_pair's_order": {"agree": 3, "disagree": 0}}, "PBE0-D3(BJ) against ωB97M-V": {"on_each_member's_sign": {"agree": 3, "disagree": 0}, "on_each_pair's_order": {"agree": 3, "disagree": 0}, "mean_difference": -0.103, "mean_absolute_difference_as_percent_of_the_mean_size": 8.0, "mean_absolute_difference_in_changes_between_members_as_percent_of_their_mean_size": 1.6}, "r²SCAN-D4 against ωB97M-V": {"on_each_member's_sign": {"agree": 3, "disagree": 0}, "on_each_pair's_order": {"agree": 3, "disagree": 0}, "mean_difference": -0.117, "mean_absolute_difference_as_percent_of_the_mean_size": 9.0, "mean_absolute_difference_in_changes_between_members_as_percent_of_their_mean_size": 14.1}, "B2GP-PLYP-D3(BJ) against ωB97M-V": {"on_each_member's_sign": {"agree": 3, "disagree": 0}, "on_each_pair's_order": {"agree": 3, "disagree": 0}, "mean_difference": -0.0233, "mean_absolute_difference_as_percent_of_the_mean_size": 1.8, "mean_absolute_difference_in_changes_between_members_as_percent_of_their_mean_size": 4.7}}}]}